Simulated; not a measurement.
{"formula": "C3H10I3NO3Pb", "space_group": "C2", "property": "spin–orbit splittings at the band edges", "method": {"name": "r²SCAN with spin–orbit coupling", "program": "dft", "known_error": "In our tests on 11 semiconductors with no atom heavier than tellurium, r²SCAN's split-off energies were typically 5% under the measured ones (in Carrier and Wei, arXiv:cond-mat/0403409), while its gaps are usually too narrow, and its spin splittings have had only one test against measurement (Sakano et al., arXiv:1205.3005)."}, "notes": ["The bands, and so the gap, were made self-consistent with spin–orbit coupling, with no atom moved.", "Coordinates of k are in the reciprocal axes of the conventional cell.", "The remaining notes are on the crystal's structure and ground state.", "The gap in r²SCAN+rVV10 is typically 20 to 30% too narrow, by our tests.", "With spin–orbit coupling a gap in r²SCAN+rVV10 is usually too narrow, so it needn't be nearer the real one than the gap without."], "values": {"r²SCAN_gap_without_the_coupling_eV": 2.52, "r²SCAN_gap_with_the_coupling_eV": 1.96, "valence_top_at": "near k = (0.5, 0.5, −0.33)", "conduction_bottom_at": "near k = (0.01, 0.49, −0.01)", "valence_spin_splitting_meV": 53, "conduction_spin_splitting_meV": 10, "conduction_spin_splitting_coefficient_α_eV_Å": 0.29}, "structure": {"cell": {"a": 22.122, "b": 6.464, "c": 8.934, "beta": 93.22}, "sites": [["N", "4c", 0.1609, -0.0053, 0.0707], ["H", "4c", 0.1063, 0.9527, 0.7261], ["H", "4c", 0.1235, 0.905, 0.086], ["H", "4c", 0.14, 0.1467, 0.6778], ["H", "4c", 0.147, 0.1217, 0.0086], ["H", "4c", 0.1551, 0.134, 0.2813], ["H", "4c", 0.1781, 0.7607, 0.3227], ["H", "4c", 0.1909, 0.9101, 0.0088], ["H", "4c", 0.2017, 0.8848, 0.7072], ["H", "4c", 0.2361, 0.9154, 0.4092], ["H", "4c", 0.2519, 0.2904, 0.7636], ["Pb", "4c", 0.0048, 0.4667, 0.2578], ["C", "4c", 0.1896, 0.0576, 0.2178], ["C", "4c", 0.2147, 0.8686, 0.3018], ["C", "4c", 0.239, 0.212, 0.1889], ["O", "4c", 0.1454, 0.0215, 0.7381], ["O", "4c", 0.2382, 0.7957, 0.6874], ["O", "4c", 0.245, 0.7459, 0.9374], ["I", "4c", 0.0146, 0.9663, 0.2548], ["I", "4c", 0.1014, 0.4905, 1.0033], ["I", "4c", 0.1079, 0.4728, 0.5259]], "relaxed_in": "r²SCAN+rVV10", "starting_structure": "a measured one from the Crystallography Open Database"}, "ground_state": {"method": "r²SCAN+rVV10", "program": "dft", "energy_above_hull_meV_per_atom": 78, "magnetic_order": "none"}, "notes_on_the_results": {"notes": ["Without the coupling, neither edge is a threefold level that lies clear of the other bands, so no split-off energy is given.", "Spins at the valence edge: the band's two branches lie 53 meV apart. The edge lies 0.117 Å⁻¹ from the zone-boundary point k = (0.5, 0.5, −0.5), where time reversal makes them meet, and 43 meV higher than the band there. The mean of the two branches is higher at the edge too, and without the coupling the edge already lies 0.15 Å⁻¹ from that point. So it has been moved by something besides the splitting, and no linear coefficient describes it. Close to that point the band's branches part by 2αk, with α of 0.59 eV Å roughly along [0 0 1], 0.27 roughly along [0 1 0], and next to nothing at right angles to both, which doesn't count as the edge's.", "Spins at the conduction edge: the band's two branches lie 9.9 meV apart. The edge lies 0.140 Å⁻¹ from the zone-boundary point k = (0.5, 0.5, 0), where time reversal makes them meet, and 3.9 meV lower than the band there. Near that point they part by 2αk, with a linear coefficient α of 0.29 eV Å roughly along [0 1 0], 0.13 roughly along [0 0 1], and next to nothing at right angles to both. The edge was found in a direction in which α is under 0.05 eV Å. The spins point towards the point or away from it, in a radial pattern. Their component along any one axis makes up at most 70% of their squared length, with each direction of k weighted by its splitting squared. Rashba's pattern makes up 13% of the spins' squared length, with the same weights."]}, "run_times": {"this_property": ["r²SCAN single point (42 atoms, 16 k-points): 30 s on 4 vCPUs (AMD EPYC).", "r²SCAN single point (42 atoms, 72 k-points): 29 s on 16 vCPUs (AMD EPYC).", "r²SCAN single point with band energies, 3 runs (42 atoms, 16 k-points): from 21 s (bands at 17 k-points) to 37 s (bands at 52 k-points) on 16 vCPUs (AMD EPYC), summing to 94 s.", "r²SCAN+SOC single point with band energies (42 atoms, 16 k-points, with a search for the band edges over many further k-points): 2.6 min on 16 vCPUs (AMD EPYC).", "Together these used 77 vCPU-minutes."]}}